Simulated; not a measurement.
{"formula": "Na3Fe2O6", "space_group": "C2", "property": "band gap", "method": {"name": "HSE06, without phonons or spin–orbit coupling", "program": "dft", "known_error": "In our tests on 44 magnetic insulators of 3d metals, HSE06 missed the measured gap, mostly an edge of absorption, by 0.7 eV on average, and was usually too wide."}, "notes": ["Whether the gap is direct is judged in the zone of the magnetic cell, which is twice as large as the crystal's primitive cell and folds its bands.", "The remaining notes are on the crystal's structure and ground state.", "r²SCAN+U can choose the wrong magnetic order, or give one to a crystal that really has none."], "structure": {"cell": {"a": 5.138, "b": 8.982, "c": 5.736, "beta": 108.46}, "sites": [["Na", "2a", 0, 0, 0], ["Na", "2a", 0, 0.3423, 0], ["Na", "2b", 0, 0.8427, 0.5], ["Fe", "2b", 0, 0.1734, 0.5], ["Fe", "2b", 0, 0.5111, 0.5], ["O", "4c", 0.1885, 0.3585, 0.694], ["O", "4c", 0.2252, 0.5334, 0.3029], ["O", "4c", 0.2312, 0.1556, 0.3113]], "relaxed_in": "r²SCAN+U (U = 2.5 eV on Fe)", "starting_structure": "a calculated one from the Open Quantum Materials Database"}, "values": {"band_gap_eV": 1.88, "gap_type": "direct", "least_direct_gap_eV": 1.88, "sizes_of_the_largest_moments_within_atomic_spheres_μB": {"Fe": 3.33}}, "ground_state": {"method": "r²SCAN+U", "program": "dft", "energy_above_hull_meV_per_atom": 78, "band_gap_eV": 0.82, "magnetic_order": "antiferromagnetic"}, "run_times": {"this_property": ["HSE06 single point with band energies (22 atoms, 36 k-points, bands at 5 k-points, spin-polarised): 81 s on 16 vCPUs (Intel Xeon)."]}}